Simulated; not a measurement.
{"what": "Modifying a surface, as before an etch: N replaced by O, on bare NbN(100)", "coverage": "1 exchange in the cell, which is 1.3 per nm², or 1/8 for each (1×1) cell of the unreconstructed face", "series": "The coverage changes, through 1, 2, 4, 6 and 8 in the cell.", "method": "Plane-wave PAW DFT in our DFT code, with a smooth cutoff centred on 570 eV, a shifted 4×4 mesh, a dipole correction, and Gaussian smearing of 0.2 eV, extrapolated to zero. Slabs and gases were relaxed in r²SCAN+rVV10. RPBE and rev-vdW-DF2 are single points on the r²SCAN+rVV10 structures and lattice, and of those only rev-vdW-DF2 has dispersion. The cell keeps the untreated lattice, so a modified layer can be strained. Energies have no zero-point, thermal or spin–orbit terms, and none is a barrier. Each slab's energy had a search for lower electronic states, spin-polarised ones included. Each gas is the lowest of a few shapes, in each functional's own lowest spin, which needn't be the measured ground state.", "starting_surface": "Nb₃₂N₃₂, over 77.5 Å². The slab was cut from the bulk crystal, with 4 atomic layers. The lowest 2 are held at the bulk's places.", "search": "Basin hopping with short anneals, on the learned potentials PET-MAD-XS and PET-MAD-S (1.6), which have no spin, tried 5,707 structures, with the added atoms on the surface, in its bonds and beneath it. The lowest structures on like materials were also tried here, first on a learned potential. The surface's own atoms could move, but none was added or lost beyond the exchange, which fixes only the net composition. A structure didn't count if a molecule had come off, if two like added atoms had bonded, if one lay among the held atoms, or if it stood over 6 Å above the starting top. DFT calculated 4 of them and relaxed 4, with PET-MAD-S choosing the optimiser's steps. DFT ranked them without spin, apart from the few that had a search for lower states. The lowest in this cell needn't be the real surface's form, nor one that it can reach.", "known_errors": "This surface's values haven't been checked against measurements. On elemental metals, r²SCAN+rVV10 overbound 14 measured adatoms by a mean 12% of their bonds (0.41 eV), and RPBE erred by 5%. Against nine measured enthalpies of reactions among main-group gases, the bare electronic energies were off by a mean 2% (0.16 eV) in r²SCAN+rVV10, 8% in RPBE, 5% in rev-vdW-DF2 and 2% in HSE06. Against four of tungsten's fluorides, which also lack spin–orbit coupling, r²SCAN+rVV10 overbound by a mean 7% (0.9 eV). Removal energies haven't been checked against measurements, and aren't etch rates. They can jump by several eV between coverages, with how well the hole heals. Of about 1,600 whose remaining atoms another calculation also reached, a fifth were over 10% lower with the rest in its lowest known form. RPBE's removal energies can be far below the others'. In one test each on Si, TiN and HfO₂, relaxing the slabs in RPBE at its own volume raised them by 1, 5 and 19% (up to 0.65 eV), which closed under a fifth of that difference. A second search, twice as hard and from another seed, ended over 0.05 eV a cell above or below the first in 3 of 78 plain overlayers, and in 33 of 76 rebuilt layers. Those 33 differed by a median 3% of the mean reaction energy (0.04 eV), and four by over 10%. On the same structures and one k-point, VASP differed from our DFT code by a mean 0.7% in both 173 reaction energies (0.01 eV) and 100 removal energies (0.03 eV). Lower structures can still have been missed. A rebuilt layer's shift of levels depends on the structure that its search ended in, which all the methods share. In 76 such layers a second search moved it by a mean 22% (0.24 eV) in r²SCAN+rVV10, and by up to 2 eV, with a change of sign. It moved 78 plain overlayers' shifts by a mean 4%, and seven of those by 0.05 to 0.5 eV.", "lowest_structure_in_r²SCAN+rVV10": "Back bonds broken in the cell, besides those of the atoms that were exchanged: 1. Added atoms that lie beneath a neighbour: 0. A structure with no broken back bond, and no added atom beneath a neighbour, is within 0.01 eV for each added atom, which is too near to rank.", "reaction_energies_eV (negative is downhill)": [{"reaction": "N(surface) + H₂O(g) + 1/2 H₂(g) → O(surface) + NH₃(g)", "mean_from_the_starting_surface": {"r²SCAN+rVV10": -0.27, "RPBE": -0.57, "rev-vdW-DF2": 0.12}, "methods_on_its_sign": "they disagree"}, {"reaction": "N(surface) + 1/2 O₂(g) → O(surface) + 1/2 N₂(g)", "mean_from_the_starting_surface": {"r²SCAN+rVV10": -1.76, "RPBE": -2.12, "rev-vdW-DF2": -1.46}, "methods_on_its_sign": "they agree"}], "taking_off_an_atom": {"about": "The energy to take one atom of the surface into the gas, alone or with ligands from within 5 Å. PET-MAD-S ranked up to 12 unlike atoms that have enough within that reach, mostly with only their own and the nearest others, and DFT relaxed what the easiest of those left behind. That had no further search, so each value is an upper bound on its reaction's energy in this cell. A lone atom was taken from a modified site. Bonds and moves are net changes, since a like atom can drop into the hole. Only these products were tried.", "from_this_surface": [{"leaves_as": "NbO(g)", "its_unpaired_electrons_in_r²SCAN+rVV10": 3, "energy_eV": {"r²SCAN+rVV10": 7.18, "RPBE": 5.8, "rev-vdW-DF2": 7.13}, "methods_on_the_sign": "they agree", "bonds_cut": {"Nb–N": 5, "Nb–O": 1}, "net_bonds_gained_by_the_rest": {"Nb–N": 1}, "its_ligands": "It had none of its 1 ligand, and took 1 from other atoms.", "atoms_tried": 4, "largest_move_of_the_rest_Å": 0.7}, {"leaves_as": "NO(g)", "its_unpaired_electrons_in_r²SCAN+rVV10": 1, "energy_eV": {"r²SCAN+rVV10": 7.45, "RPBE": 6.07, "rev-vdW-DF2": 6.91}, "methods_on_the_sign": "they agree", "bonds_cut": {"Nb–N": 5, "Nb–O": 1}, "net_bonds_gained_by_the_rest": {"Nb–N": 1}, "its_ligands": "It had none of its 1 ligand, and took 1 from other atoms.", "atoms_tried": 2, "largest_move_of_the_rest_Å": 0.72}], "from_the_starting_surface": [{"leaves_as": "Nb(g)", "its_unpaired_electrons_in_r²SCAN+rVV10": 5, "energy_eV": {"r²SCAN+rVV10": 8.64, "RPBE": 7.92, "rev-vdW-DF2": 9.38}, "methods_on_the_sign": "they agree", "bonds_cut": {"Nb–N": 5}, "atoms_tried": 1, "largest_move_of_the_rest_Å": 0.2}]}, "the_modified_layer": {"about": "All in r²SCAN+rVV10, as means over each group. For the surface's own atoms, two numbers are the values before and after the modification. Bonds are judged by distance. A back bond joins two of the starting surface's atoms, other than H and terminal groups, and counts as broken once it's 25% longer or another atom has gone into it. ICOHP (more negative for a stronger covalent bond, and not a bond energy) and the bond order ICOBI come from our DFT code's own, still provisional projection, and compare only between bonds of the same elements. Bader's charges are left out where their basins are in doubt. Löwdin's depend on the projection, and show only trends.", "added_atoms": [{"atoms": "1 O, bonded to 1 Nb", "height_over_those_Å": 1.7, "Bader_charge_e": -0.94, "Löwdin_charge_e": -0.48, "O–Nb": {"length_Å": 1.709, "ICOHP_eV": -12.02, "ICOBI": 2.0}}], "lowest_and_highest_added_atom_over_the_starting_top_Å": [2.11, 2.11], "mean_distance_to_the_nearest_like_added_atom_Å": {"O": 8.81}, "the_surface's_atoms": [{"atoms": "1 Nb, bonded to 1 O of the added atoms", "rise_Å": 0.71, "Bader_charge_e": [1.81, 2.38], "change_of_Löwdin_charge_e": 0.36, "back_bonds_an_atom": {"before": 5.0, "kept": 4.0, "broken": 1.0}, "kept_back_bonds": {"to": "N", "length_Å": [2.222, 2.204], "ICOHP_eV": [-3.57, -3.59], "ICOBI": [0.533, 0.519]}}], "broken_back_bonds_in_the_cell": 1}, "levels_eV": {"work_function_before_and_after": {"r²SCAN+rVV10": [3.18, 3.9], "RPBE": [3.0, 3.72], "rev-vdW-DF2": [3.56, 4.23]}, "its_change": {"r²SCAN+rVV10": 0.72, "RPBE": 0.72, "rev-vdW-DF2": 0.67}}, "other_structures": {"others_that_r²SCAN+rVV10_relaxed_to_within_0.01_to_0.2_eV_a_cell": 2, "some_with_other_sites_or_bonds (which needn't be the next lowest)": [{"r²SCAN+rVV10_energy_above_this_one_eV_a_cell": 0.0, "added_atoms": "1 O bonded to 5 Nb. Broken bonds of the surface's own: 0."}]}, "structure": {"about": "Relaxed in r²SCAN+rVV10, in Cartesian Å, and without its 32 deepest atoms.", "cell": [[8.805, 0.0, 0.0], [0.0, 8.805, 0.0], [0.0, 0.0, 26.0]], "added": ["O 2.06 6.46 10.86"], "others": ["Nb 2.17 6.58 9.16", "N 2.20 8.70 8.81", "N 4.30 6.61 8.81", "N 4.37 2.19 8.73", "N 6.59 8.77 8.72", "N 6.60 4.36 8.70", "N 8.77 2.19 8.69", "N 0.00 6.59 8.58", "N 2.19 4.40 8.57", "Nb 4.36 8.77 8.48", "Nb 8.79 4.39 8.47", "Nb 0.06 0.02 8.46", "Nb 4.42 4.46 8.46", "Nb 2.16 2.05 8.46", "Nb 6.45 6.56 8.46", "Nb 6.53 2.14 8.45", "Nb 2.11 0.03 6.57", "Nb 4.43 6.51 6.56", "Nb 4.50 2.06 6.47", "Nb 6.46 0.09 6.47", "N 2.22 6.62 6.44", "Nb 6.76 4.45 6.44", "Nb 0.05 2.36 6.43", "N 4.41 4.31 6.43", "N 8.71 0.00 6.43", "Nb 2.08 4.44 6.42", "Nb 0.04 6.48 6.42", "N 4.26 8.67 6.40", "N 6.68 2.27 6.39", "N 2.28 2.23 6.39", "N 6.64 6.68 6.39"]}, "run_times": ["r²SCAN+rVV10 relaxation of the starting surface in our DFT code, with other functionals' single points (64 atoms): 2,398 s on 16 vCPUs (Intel Xeon).", "r²SCAN+rVV10 relaxations of a gas in our DFT code, with other functionals' single points, 8 runs (1 to 4 atoms): 29 to 1,162 s each on 8 vCPUs (AMD EPYC, AMD EPYC 9755).", "relaxations with the treatment undone, on the learned potential PET-MAD-S (1.6): 61 s on 32 vCPUs (AMD EPYC 9755).", "r²SCAN+rVV10 relaxations of the surfaces that products leave behind, in our DFT code, with other functionals' single points, 3 runs (62 to 63 atoms): 1,041 to 2,219 s each on 32 vCPUs (AMD EPYC 9755, Intel Xeon 6975P-C).", "basin hopping on the learned potentials PET-MAD-XS and PET-MAD-S (1.6), 2 runs (64 atoms): 570 to 594 s each on 16 vCPUs (AMD EPYC, Intel Xeon).", "r²SCAN+rVV10 relaxations of a coverage's candidates in our DFT code, with other functionals' single points (64 atoms): 3,026 s on 32 vCPUs (Intel Xeon Platinum 8488C).", "relaxations with a learned potential, and not DFT (64 atoms): 1 s on one shared H100."]}